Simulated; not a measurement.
{"what": "The least recoil energy that knocks N off a surface, as in sputtering and in the ion step of plasma atomic layer etching", "surface": "bare cubic TaN(100)", "kick": "It's given to the N atom, 50° from the outward normal, towards one azimuth that was drawn at random from those with no atom straight ahead.", "series": "Other records change the material, its ending, the modifier, its coverage, the kicked atoms or the angle.", "method": "Born–Oppenheimer molecular dynamics in plane-wave PAW DFT, with r²SCAN in VASP, a cutoff of 400 eV and no dipole correction. It has a shifted 2×2 mesh, Gaussian smearing of 0.2 eV, whose free energy it follows, and the PAW files N and Ta_pv.", "search": "The kicked atoms are given one common velocity, and the rest start still, at 0 K. Velocity Verlet moves them on VASP's forces, with no thermostat and a time step that keeps each move under about 0.1 Å. As bonds stretch, the electrons are solved again from spin-polarised starts, and a lower state is taken. A trial near the threshold then goes back to about where that state became the lower. The energy that it still gains is added to the outward motion of the kicked atoms and their ligands. A trial ends once the leading atom has turned back, or has come clear, with whatever it carries, by 2.5 Å more than the covalent radii's sum and at least 4 Å, or by 0.8 Å less once it's over the whole slab and pulled by under 0.2 eV/Å. One that does neither in 1.6 ps or 700 steps, or that nears the slab's next image, counts as not leaving. One that is clear counts as leaving if it has energy to spare. That is its kinetic energy along the normal, less the binding that remains and the numerical drift of the total energy, of which a hot molecule, or one with atoms that weren't kicked, is charged only its rise's share. The binding comes from the slab and the fragment calculated apart, each neutral and as it stands. Kicks are tried until one that takes it off and one that doesn't lie within 6%. That assumes that a stronger kick never does less, which can fail where the atom runs into others or can take them with it. Where that seemed likely, a weaker kick was tried too.", "limits": "This is one site and one direction, and counts only the first flight. What leaves is taken to be neutral, and the electrons stay in their lowest state that was found. Their total spin is free to change, which a real flight may be too quick for, and would then cost more. There are no vibrations, which would spread the threshold, and no spin–orbit coupling, which would lower it for a heavy open-shell atom. It isn't the ion energy at which sputtering begins, since an ion passes on only part of its energy, and that has to be turned outwards.", "check_against_measurements": "Three thresholds in r²SCAN were checked against electron-beam damage. A threshold's largest part is the energy to free an atom, which was checked by 24 elements' cohesive energies, without zero-point or spin–orbit terms. In r²SCAN those are a mean of 0.36 eV (6%) off, and the differences between elements 0.51 eV (25%), of which 94% have the right sign. The three thresholds meet the marks that were set beforehand, and those differences miss theirs, of 20%. Neither check has a surface of this sort, so it's unchecked.", "slab": "Ta₃₂N₃₂, over 77 Å². The slab was cut from the bulk crystal, with 4 atomic layers. The lowest 2 are held at the bulk's places. A search found a rearranged form of the unmodified surface that r²SCAN+rVV10 puts 0.93 eV a cell lower, which wasn't used. Its lattice is r²SCAN+rVV10's, from our DFT code. Its free atoms were relaxed in r²SCAN in VASP, to a largest force of 0.03 eV/Å.", "threshold_in_r²SCAN": {"eV": 10.9, "between_eV": [10.64, 11.22], "found": "where the spare energy vanishes, by interpolation", "the_N_leaves_just_above_it_as": "N", "ratio_to_the_frozen_removal_energy": 1.46, "note": "After a kick of 10.64 eV, N comes clear, but too slowly along the normal to get away. It then still has 1.7 eV of sideways motion, and wasn't followed further, so it might bounce off, and a kick under this threshold remove it in the end."}, "doubts": ["Some of these results are doubtful; see the notes after them."], "the_kicked_atoms": {"about": "In r²SCAN, before the kick. Bonds are judged by distance, up to 1.25 times the covalent radii's sum, but none is counted between a compound's cations, and only one for an H on a non-metal. Bader's charges scatter by about 0.1 e between like atoms.", "kicked_mass_Da": 14.0, "depth_of_the_N_under_the_highest_atom_Å": 0.0, "bonds_to_the_rest_Å": {"N–Ta": [2.21, 2.21, 2.23, 2.24, 2.34]}, "in_the_way": "Going straight, a kicked N would pass 1.79 Å from Ta 53. They're 2.21 Å apart at rest, and their covalent radii sum to 2.41. So it probably has to squeeze past, and the threshold may not be a measure of its bonds alone.", "Bader_charges_e": {"the_kicked_N": -1.73, "mean_of_the_atoms_that_hold_it": {"Ta": 1.79}}, "the_slab's_moment_μB": 3.12}, "frozen_removal_energy": {"about": "The energy to take the kicked atoms far away with every atom frozen, theirs and the slab's, as single points on the r²SCAN structure. The slab and the free atoms are each neutral, and each the lowest that a few starting spins led to. The other methods start from r²SCAN's electronic states, and only rVV10 has long-range dispersion. Nothing relaxes, so it's more than a desorption energy.", "eV": {"r²SCAN": 7.42, "r²SCAN+rVV10": 7.56, "PBEsol": 8.16, "RPBE": 7.07}, "the_methods": "agree that it costs energy", "spread_eV": 1.09, "spread_%_of_r²SCAN's": 14.6, "moments_in_r²SCAN_μB": {"free N": 3, "the slab that is left": 0.74}, "note": "The slab that is left has 0.1 μB in PBEsol and 0.2 μB in RPBE."}, "trials_in_r²SCAN": [{"kick_eV": 10.64, "outcome": "N comes clear, but would fall back", "after_fs": 121, "steps_calculated": 102, "highest_rise_Å": 3.48, "kinetic_energy_along_the_normal_eV": 0.02, "binding_that_remains_eV": 0.16, "spare_eV": -0.13, "gained_by_changes_of_spin_state_eV": 0.78, "drift_of_the_total_energy_%_of_the_kick": -0.1}, {"kick_eV": 11.22, "outcome": "N leaves", "after_fs": 86, "steps_calculated": 75, "highest_rise_Å": 3.78, "kinetic_energy_along_the_normal_eV": 0.37, "binding_that_remains_eV": 0.08, "spare_eV": 0.21, "drift_of_the_total_energy_%_of_the_kick": 0.7}, {"kick_eV": 16.64, "outcome": "N leaves", "after_fs": 45, "steps_calculated": 62, "highest_rise_Å": 3.71, "kinetic_energy_along_the_normal_eV": 3.31, "binding_that_remains_eV": 0.14, "spare_eV": 3.1, "gained_by_changes_of_spin_state_eV": 0.7, "drift_of_the_total_energy_%_of_the_kick": 0.5}], "the_slowest_flight_that_left": {"about": "In r²SCAN, after the kick of 11.22 eV. The rise, the kinetic energy and the pull are along the normal, for the centre of mass of the kicked atoms with any ligands that hung on them, less any that have broken away. Their moment is that within the PAW spheres, which hold only part of it.", "columns": ["fs", "rise_Å", "kinetic_energy_eV", "the_cell's_potential_energy_eV", "pull_back_eV_per_Å", "moment_μB"], "rows": [[6.67, 0.53, 4.59, 1.42, -0.74, 0.01], [13.05, 1.05, 4.78, 2.52, 1.28, 0.01], [19.12, 1.51, 3.52, 3.96, 3.55, 0.6], [28.3, 2.05, 1.72, 6.24, 2.51, 1.17], [39.39, 2.5, 0.93, 7.34, 1.09, 1.53], [55.92, 3.03, 0.59, 7.41, 0.43, 1.73], [74.46, 3.51, 0.42, 7.87, 0.25, 1.81]], "hardest_pull_eV_per_Å": 3.7, "at_a_rise_of_Å": 1.64, "as_N_comes_clear": {"angle_from_the_normal_deg": 69, "kinetic_energy_of_its_sideways_motion_eV": 2.42, "kinetic_energy_of_the_slab_eV": 0.5, "largest_move_of_an_atom_of_the_slab_Å": 0.28}}, "least_energy_of_a_particle_that_could_give_the_kick": {"about": "By the kinematics of one elastic head-on collision, from the r²SCAN threshold. They hold only for one direct hit from behind the atom, as by an electron that has crossed a thin foil, and aren't thresholds for a plasma's ions.", "an_ion_eV": {"He": 15.7, "Ne": 11.2, "Ar": 14.1, "Kr": 22.1, "Xe": 31.2}, "an_electron_keV": 65.2}, "tests_of_the_method": {"The frozen removal energy in r²SCAN on a shifted 4×4 mesh": {"eV": 7.62, "difference_eV": 0.2, "difference_%": 2.6}}, "structure": {"about": "In Å, with atoms counted from 0.", "cell": [[8.774, 0.0, 0.0], [0.0, 8.774, 0.0], [0.0, 0.0, 20.8]], "symbols": ["Ta", "Ta", "Ta", "Ta", "Ta", "Ta", "Ta", "Ta", "N", "N", "N", "N", "N", "N", "N", "N", "Ta", "Ta", "Ta", "Ta", "Ta", "Ta", "Ta", "Ta", "N", "N", "N", "N", "N", "N", "N", "N", "Ta", "Ta", "Ta", "Ta", "Ta", "Ta", "Ta", "Ta", "N", "N", "N", "N", "N", "N", "N", "N", "Ta", "Ta", "Ta", "Ta", "Ta", "Ta", "Ta", "Ta", "N", "N", "N", "N", "N", "N", "N", "N"], "positions": [[2.194, 4.387, 2.0], [4.387, 6.581, 2.0], [2.194, 0.0, 2.0], [4.387, 2.194, 2.0], [6.581, 4.387, 2.0], [0.0, 6.581, 2.0], [6.581, 0.0, 2.0], [0.0, 2.194, 2.0], [4.387, 4.387, 2.0], [6.581, 6.581, 2.0], [4.387, 0.0, 2.0], [6.581, 2.194, 2.0], [0.0, 4.387, 2.0], [2.194, 6.581, 2.0], [0.0, 0.0, 2.0], [2.194, 2.194, 2.0], [4.387, 4.387, 4.194], [6.581, 6.581, 4.194], [4.387, 0.0, 4.194], [6.581, 2.194, 4.194], [0.0, 4.387, 4.194], [2.194, 6.581, 4.194], [0.0, 0.0, 4.194], [2.194, 2.194, 4.194], [6.581, 4.387, 4.194], [0.0, 6.581, 4.194], [6.581, 0.0, 4.194], [0.0, 2.194, 4.194], [2.194, 4.387, 4.194], [4.387, 6.581, 4.194], [2.194, 0.0, 4.194], [4.387, 2.194, 4.194], [6.462, 4.268, 6.485], [0.119, 6.699, 6.483], [6.462, -0.119, 6.483], [0.119, 2.312, 6.485], [2.075, 4.268, 6.483], [4.506, 6.699, 6.485], [2.075, -0.119, 6.486], [4.506, 2.312, 6.483], [-0.131, 4.519, 6.402], [2.325, 6.449, 6.402], [-0.131, 0.131, 6.402], [2.325, 2.062, 6.402], [4.256, 4.519, 6.402], [6.712, 6.449, 6.402], [4.256, 0.132, 6.402], [6.712, 2.062, 6.402], [0.024, 4.362, 8.467], [2.171, 6.607, 8.467], [0.026, -0.022, 8.468], [2.168, 2.216, 8.467], [4.413, 4.364, 8.468], [6.555, 6.604, 8.467], [4.411, -0.025, 8.467], [6.558, 2.219, 8.467], [2.202, 4.395, 8.813], [4.378, 6.572, 8.819], [2.203, 0.009, 8.82], [4.379, 2.186, 8.814], [6.591, 4.397, 8.82], [-0.008, 6.573, 8.814], [6.589, 0.008, 8.814], [-0.009, 2.185, 8.82]], "held_atoms": [0, 1, 2, 3, 4, 5, 6, 7, 8, 9, 10, 11, 12, 13, 14, 15, 16, 17, 18, 19, 20, 21, 22, 23, 24, 25, 26, 27, 28, 29, 30, 31], "kicked_atoms": [57], "direction_of_the_kick": [0.691, 0.331, 0.643], "moves_of_over_0.2_Å_by_the_end_of_the_trial_at_11.22_eV": {"N 45": [-0.01, 0.05, 0.27], "Ta 53": [0.0, 0.01, 0.27], "N 57": [4.86, 2.45, 3.78], "N 62": [0.05, 0.06, 0.2]}}, "notes_on_the_results": {"doubts": ["r²SCAN gives this metal's slab magnetic moments, which the real one probably lacks."]}, "run_times": ["r²SCAN relaxation in VASP (64 atoms): 1,097 s on 32 vCPUs (Intel Xeon).", "single point in VASP (r²SCAN), 7 runs (63 to 64 atoms): 313 to 1,615 s each on 32 vCPUs (AMD EPYC, Intel Xeon).", "single points of a free atom or molecule in VASP, in several spin states (r²SCAN) (1 atoms): 18 s on 16 vCPUs (AMD EPYC).", "a leg of a r²SCAN trajectory in VASP, 16 runs (64 atoms): 3,237 to 6,980 s each on 32 vCPUs (AMD EPYC, Intel Xeon).", "single points in VASP (r²SCAN, r²SCAN+rVV10, PBEsol, RPBE), 2 runs (63 to 64 atoms): 772 to 1,581 s each on 32 vCPUs (AMD EPYC, Intel Xeon).", "single points of a free atom or molecule in VASP, in several spin states (r²SCAN, r²SCAN+rVV10, PBEsol, RPBE) (1 atoms): 28 s on 16 vCPUs (AMD EPYC).", "r²SCAN single point in VASP, with Bader's charges by critic2 (64 atoms): 1,094 s on 32 vCPUs (AMD EPYC)."]}